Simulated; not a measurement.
{"formula": "BiSb3Te6", "space_group": "Cm", "property": "point defect", "of": {"defect": "Sb vacancy", "site": ["Sb", "2a", 0.1931, 0, 0.3981]}, "method": {"name": "HSE06 supercell at one k-point, with the atoms held where r²SCAN+rVV10 left them after a search in PBEsol, and corrected for its size", "program": "VASP 6.6.1, with our DFT code for the band gap and the permittivities, and pydefect 0.10.1 for the correction", "known_error": "This sort of defect wasn't checked systematically, but donors' levels deeper than 0.1 eV were 0.3 eV from measured ones on average, and anion vacancies' 0.5 eV."}, "notes": ["At a charge of −1 or above, the vacancy's holes can bond the anions around it in many ways. So further starting structures brought those anions together, or moved one towards the empty site. The most promising new structures, if any, were also relaxed in r²SCAN+rVV10, and count where it finds them clearly lower. A still lower one isn't ruled out.", "A shallow level's depth isn't the hybrid's own, since the model takes its mass and permittivity from the study in r²SCAN.", "The remaining notes are on the crystal's structure and ground state.", "The ground state's two gaps alone don't show whether spin–orbit coupling has inverted the bands.", "Without spin–orbit coupling, the gap in r²SCAN+rVV10 of a compound of Pb, Bi or Po can be far wider than the real one, as it is in PbTe and Bi₂Te₃.", "With spin–orbit coupling a gap in r²SCAN+rVV10 is usually too narrow, unless the bands are inverted, so it needn't be nearer the real one than the gap without."], "caution": "Some of these results are doubtful; see the notes after them.", "structure": {"cell": {"a": 20.88, "b": 4.313, "c": 7.473, "beta": 96.87}, "sites": [["Bi", "2a", 0, 0, 0], ["Sb", "2a", 0.1931, 0, 0.3981], ["Sb", "2a", 0.4961, 0, 0.5022], ["Sb", "2a", 0.6881, 0, 0.8981], ["Te", "2a", 0.095, 0, 0.6962], ["Te", "2a", 0.2715, 0, 0.0896], ["Te", "2a", 0.4147, 0, 0.7988], ["Te", "2a", 0.5965, 0, 0.2028], ["Te", "2a", 0.7718, 0, 0.5937], ["Te", "2a", 0.9153, 0, 0.3132]], "relaxed_in": "r²SCAN+rVV10", "starting_structure": "a calculated one from the Alexandria database"}, "values": {"host_band_gap_eV": 0.52, "stable_charges": [0, -1, -2, -3], "transition_levels": [{"charges": "0/-1", "above_valence_band_eV": 0.0, "below_conduction_band_eV": 0.52, "kind": "shallow acceptor"}, {"charges": "-1/-2", "above_valence_band_eV": 0.0, "below_conduction_band_eV": 0.52, "kind": "shallow acceptor"}, {"charges": "-2/-3", "above_valence_band_eV": 0.0, "below_conduction_band_eV": 0.52, "kind": "shallow acceptor"}]}, "ground_state": {"method": "r²SCAN+rVV10", "program": "our DFT code", "energy_above_hull_meV_per_atom": 0, "magnetic_order": "none"}, "notes_on_the_results": {"notes": ["Charges from +3 to −3 were calculated, in a supercell of 50 atoms whose images lie 11.4 Å apart. There, at one mean-value k-point, away from Γ, VASP relaxed 39 defect structures with PBEsol, and then, with r²SCAN+rVV10, the best at each charge that the defect held. A relaxation stops, often at its first step in the second functional, once it is predicted to gain under 4 meV more in the first or 8 meV in the second, and that gain is counted. One that runs out of steps may have up to 50 meV left. The size correction (after Kumagai and Oba) uses a static permittivity of 24 to 196 by axis, from our DFT code's perturbation theory with r²SCAN. That functional gives this crystal a direct gap of only 0.38 eV, so the permittivity is a rough one, from a coarse k-mesh that avoids the points of high symmetry. Of three sites it is on the one that is lowest at a charge of −3, by 0.03 and 0.06 eV in PBEsol. Its other charges were started only there, and on another site its levels may differ.", "VASP then ran HSE06 on three of the defect's structures and on the perfect cell, with the atoms held. Those are the states that were stable in r²SCAN or might become so, and the hybrid hasn't tested any other charge. The valence-band top is the perfect cell's highest level, moved by r²SCAN's step from its k-point to the true top, and the gap of 0.5 eV is HSE06's by our DFT code. These values leave out spin–orbit coupling, which narrows the ground state's gap by 0.29 eV.", "As the Fermi level rises through the gap, the defect's charge goes from 0 to −1, then −2, then −3. (0/−1) is shallow: no deeper state of its hole was found, and a hydrogen-like model with a calculated band mass of 0.16 free-electron masses binds it by under 0.01 eV. (−1/−2) is shallow: no deeper state of its hole was found, and a hydrogen-like model with a calculated band mass of 0.16 free-electron masses binds it by under 0.01 eV. (−2/−3) is shallow: no deeper state of its hole was found, and a hydrogen-like model with a calculated band mass of 0.16 free-electron masses binds it by under 0.01 eV. No positive state was found to be stable in the gap (though +1 misses by only 0.01 eV).", "Counting from the valence-band top, the study from r²SCAN+rVV10's energies, in the same gap, has (0/−1) shallow, under 0.01 eV from the valence-band top by a hydrogen-like model; (−1/−2) shallow, under 0.01 eV from the valence-band top by a hydrogen-like model; (−2/−3) shallow, under 0.01 eV from the valence-band top by a hydrogen-like model.", "At a charge of −3, its 6 nearest Te (at first 2.98 to 3.20 Å away) move about 0.05 Å inwards.", "In HSE06 some of the charge is in a band at a charge of −2, so that state is left out.", "These further numbers aren't settled. A state at a charge of −2 isn't counted, since some of the charge is in a band. If it is counted, then by HSE06's own states, at +1, −2 and −3, (−2/−3) lies 0.30 eV inside the valence band. The energy of so spread a hole depends on the cell. At its one k-point, the perfect crystal's highest filled level lies 0.39 eV below the valence-band top, and the hole gains up to 0.08 eV by exchange with itself."]}, "run_times": {"this_property": ["Our DFT code, r²SCAN single point, 2 runs (10 atoms): 8 s (36 k-points) and 26 s (135 k-points) on 4 vCPUs (AMD EPYC).", "Our DFT code, r²SCAN single point with band energies (10 atoms, 80 k-points, bands at 130 k-points): 25 s on 16 vCPUs (AMD EPYC).", "Our DFT code, r²SCAN single point with band energies, 3 runs (10 atoms): from 19 s (64 k-points, bands at 4 k-points) to 23 s (80 k-points, bands at 5 k-points) on 4 vCPUs (AMD EPYC), summing to 63 s.", "Our DFT code, HSE06 single point with band energies (10 atoms, 64 k-points, bands at 6 k-points): 6.8 min on 16 vCPUs (AMD EPYC).", "Our DFT code, r²SCAN DFPT permittivity and Born charges with their ground state (10 atoms, 25 k-points): 2.1 min on 16 vCPUs (AMD EPYC).", "Our DFT code, r²SCAN DFPT Γ-point phonons with their ground state (10 atoms, 25 k-points): 9.8 min on 16 vCPUs (AMD EPYC).", "pydefect, finite-size charge corrections, 49 runs: 2 to 3 s each on 4 vCPUs, summing to 1.8 min.", "Its runs, timed or not, include those on the perfect crystal, and the semilocal search for the defect's structures."]}}